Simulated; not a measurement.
{"series": "Ions by the loss of O2CH from Al(O2CH)ₙ, in the gas", "what_changes": "the number of O2CH ligands, n", "about": "These values are gathered from the members' own records, and the series may have further members that aren't given here. A pair of members is compared in the methods that have both. The methods disagree on it if two put it in opposite orders, each by more than any stated margin, and it's otherwise too close to tell if one is within that margin. Signs are counted likewise. A percentage is null where the mean size is within the margin. Agreement between methods doesn't show that they're right.", "quantities": [{"quantity": "the threshold at 0 K of dissociative attachment, with the electron on what is lost, in eV", "methods_and_checks": ["A threshold is the least energy that an electron has to bring for the parts at rest, with no barrier or resonance calculated, and a negative one means that the step gives out energy. Single points in PySCF, in a triple-zeta basis with diffuse functions (quadruple zeta for CCSD(T)), on ωB97X-D3(BJ) structures, with a shared spin–orbit shift and, unless the value is vertical, zero-point energy. A member may never have been made. Each ion has the lowest form that any start reached. Other isomers weren't searched for, and may lie lower. Thresholds of attachment aren't checked against measurements."], "members": [{"member": "e⁻ + Al(O2CH) → Al + O2CH⁻", "ωB97M-V": 2.02, "PBE0-D3(BJ)": 1.82, "r²SCAN-D4": 1.83, "B2GP-PLYP-D3(BJ)": 1.88, "CCSD(T)": 1.94}, {"member": "e⁻ + Al(O2CH)2 → Al(O2CH) + O2CH⁻", "ωB97M-V": 0.21, "PBE0-D3(BJ)": 0.5, "r²SCAN-D4": 0.73, "B2GP-PLYP-D3(BJ)": 0.42, "CCSD(T)": 0.41}, {"member": "e⁻ + Al(O2CH)3 → Al(O2CH)2 + O2CH⁻", "ωB97M-V": 2.68, "PBE0-D3(BJ)": 2.38, "r²SCAN-D4": 2.45, "B2GP-PLYP-D3(BJ)": 2.52, "CCSD(T)": 2.58}], "agreement": {"margin": 0.05, "all methods": {"on_each_member's_sign": {"agree": 3, "disagree": 0}, "on_each_pair's_order": {"agree": 3, "disagree": 0}}, "PBE0-D3(BJ) against ωB97M-V": {"on_each_member's_sign": {"agree": 3, "disagree": 0}, "on_each_pair's_order": {"agree": 3, "disagree": 0}, "mean_difference": -0.07, "mean_absolute_difference_as_percent_of_the_mean_size": 16.1, "mean_absolute_difference_in_changes_between_members_as_percent_of_their_mean_size": 23.9}, "r²SCAN-D4 against ωB97M-V": {"on_each_member's_sign": {"agree": 3, "disagree": 0}, "on_each_pair's_order": {"agree": 3, "disagree": 0}, "mean_difference": 0.0333, "mean_absolute_difference_as_percent_of_the_mean_size": 19.1, "mean_absolute_difference_in_changes_between_members_as_percent_of_their_mean_size": 30.4}, "B2GP-PLYP-D3(BJ) against ωB97M-V": {"on_each_member's_sign": {"agree": 3, "disagree": 0}, "on_each_pair's_order": {"agree": 3, "disagree": 0}, "mean_difference": -0.03, "mean_absolute_difference_as_percent_of_the_mean_size": 10.4, "mean_absolute_difference_in_changes_between_members_as_percent_of_their_mean_size": 15.0}, "CCSD(T) against ωB97M-V": {"on_each_member's_sign": {"agree": 3, "disagree": 0}, "on_each_pair's_order": {"agree": 3, "disagree": 0}, "mean_difference": 0.00667, "mean_absolute_difference_as_percent_of_the_mean_size": 7.7, "mean_absolute_difference_in_changes_between_members_as_percent_of_their_mean_size": 12.1}}}, {"quantity": "the threshold at 0 K of dissociative ionisation, in eV", "methods_and_checks": ["A threshold is the least energy that an electron has to bring for the parts at rest, with no barrier or resonance calculated, and a negative one means that the step gives out energy. Single points in PySCF, in a triple-zeta basis with diffuse functions (quadruple zeta for CCSD(T)), on ωB97X-D3(BJ) structures, with a shared spin–orbit shift and, unless the value is vertical, zero-point energy. A member may never have been made. Each ion has the lowest form that any start reached. Other isomers weren't searched for, and may lie lower. The check that follows covers only the members that are marked as within it. On 16 measured thresholds of dissociative ionisation (of halomethanes, three hydrides and three carbonyls), ωB97M-V is off by a mean of 0.25 eV (2.1%), which passes the limit of 3% that was set beforehand, as do its trends."], "members": [{"member": "e⁻ + Al(O2CH) → Al⁺ + O2CH + 2 e⁻", "ωB97M-V": 11.18, "PBE0-D3(BJ)": 11.24, "r²SCAN-D4": 11.19, "B2GP-PLYP-D3(BJ)": 11.37, "CCSD(T)": 11.48}, {"member": "e⁻ + Al(O2CH)2 → Al(O2CH)⁺ + O2CH + 2 e⁻", "ωB97M-V": 12.07, "PBE0-D3(BJ)": 12.02, "r²SCAN-D4": 11.96, "B2GP-PLYP-D3(BJ)": 12.23, "CCSD(T)": 12.29}, {"member": "e⁻ + Al(O2CH)3 → Al(O2CH)2⁺ + O2CH + 2 e⁻", "ωB97M-V": 12.12, "PBE0-D3(BJ)": 11.9, "r²SCAN-D4": 11.89, "B2GP-PLYP-D3(BJ)": 12.19, "CCSD(T)": 12.23}], "agreement": {"margin": 0.05, "all methods": {"on_each_member's_sign": {"agree": 3, "disagree": 0}, "on_each_pair's_order": {"agree": 2, "disagree": 0, "too_close_to_tell": 1}}, "PBE0-D3(BJ) against ωB97M-V": {"on_each_member's_sign": {"agree": 3, "disagree": 0}, "on_each_pair's_order": {"agree": 2, "disagree": 0, "too_close_to_tell": 1}, "mean_difference": -0.07, "mean_absolute_difference_as_percent_of_the_mean_size": 0.9, "mean_absolute_difference_in_changes_between_members_as_percent_of_their_mean_size": 29.8}, "r²SCAN-D4 against ωB97M-V": {"on_each_member's_sign": {"agree": 3, "disagree": 0}, "on_each_pair's_order": {"agree": 2, "disagree": 0, "too_close_to_tell": 1}, "mean_difference": -0.11, "mean_absolute_difference_as_percent_of_the_mean_size": 1.0, "mean_absolute_difference_in_changes_between_members_as_percent_of_their_mean_size": 25.5}, "B2GP-PLYP-D3(BJ) against ωB97M-V": {"on_each_member's_sign": {"agree": 3, "disagree": 0}, "on_each_pair's_order": {"agree": 2, "disagree": 0, "too_close_to_tell": 1}, "mean_difference": 0.14, "mean_absolute_difference_as_percent_of_the_mean_size": 1.2, "mean_absolute_difference_in_changes_between_members_as_percent_of_their_mean_size": 12.8}, "CCSD(T) against ωB97M-V": {"on_each_member's_sign": {"agree": 3, "disagree": 0}, "on_each_pair's_order": {"agree": 2, "disagree": 0, "too_close_to_tell": 1}, "mean_difference": 0.21, "mean_absolute_difference_as_percent_of_the_mean_size": 1.8, "mean_absolute_difference_in_changes_between_members_as_percent_of_their_mean_size": 20.2}}}, {"quantity": "the threshold at 0 K of dissociative attachment, with the electron on what remains, in eV", "methods_and_checks": ["A threshold is the least energy that an electron has to bring for the parts at rest, with no barrier or resonance calculated, and a negative one means that the step gives out energy. Single points in PySCF, in a triple-zeta basis with diffuse functions (quadruple zeta for CCSD(T)), on ωB97X-D3(BJ) structures, with a shared spin–orbit shift and, unless the value is vertical, zero-point energy. A member may never have been made. Each ion has the lowest form that any start reached. Other isomers weren't searched for, and may lie lower. Thresholds of attachment aren't checked against measurements."], "members": [{"member": "e⁻ + Al(O2CH) → Al⁻ + O2CH", "ωB97M-V": 5.2, "PBE0-D3(BJ)": 4.65, "r²SCAN-D4": 4.45, "B2GP-PLYP-D3(BJ)": 5.19, "CCSD(T)": 5.08}, {"member": "e⁻ + Al(O2CH)2 → Al(O2CH)⁻ (rearranged) + O2CH", "note": "Al(O2CH)⁻ has 1 stretched or broken Al–O bond (3.99 Å). So this value isn't comparable with an intact ion's.", "ωB97M-V": 3.75, "PBE0-D3(BJ)": 3.58, "r²SCAN-D4": 3.64, "B2GP-PLYP-D3(BJ)": 3.92, "CCSD(T)": 3.87}, {"member": "e⁻ + Al(O2CH)3 → Al(O2CH)2⁻ (rearranged) + O2CH", "note": "Al(O2CH)2⁻ has 2 stretched or broken Al–O bonds (3.37, 4.01 Å). So this value isn't comparable with an intact ion's.", "ωB97M-V": 4.49, "PBE0-D3(BJ)": 4.23, "r²SCAN-D4": 4.35, "B2GP-PLYP-D3(BJ)": 4.56, "CCSD(T)": 4.57}], "agreement": {"margin": 0.05, "all methods": {"on_each_member's_sign": {"agree": 3, "disagree": 0}, "on_each_pair's_order": {"agree": 3, "disagree": 0}}, "PBE0-D3(BJ) against ωB97M-V": {"on_each_member's_sign": {"agree": 3, "disagree": 0}, "on_each_pair's_order": {"agree": 3, "disagree": 0}, "mean_difference": -0.327, "mean_absolute_difference_as_percent_of_the_mean_size": 7.3, "mean_absolute_difference_in_changes_between_members_as_percent_of_their_mean_size": 26.2}, "r²SCAN-D4 against ωB97M-V": {"on_each_member's_sign": {"agree": 3, "disagree": 0}, "on_each_pair's_order": {"agree": 3, "disagree": 0}, "mean_difference": -0.333, "mean_absolute_difference_as_percent_of_the_mean_size": 7.4, "mean_absolute_difference_in_changes_between_members_as_percent_of_their_mean_size": 44.1}, "B2GP-PLYP-D3(BJ) against ωB97M-V": {"on_each_member's_sign": {"agree": 3, "disagree": 0}, "on_each_pair's_order": {"agree": 3, "disagree": 0}, "mean_difference": 0.0767, "mean_absolute_difference_as_percent_of_the_mean_size": 1.9, "mean_absolute_difference_in_changes_between_members_as_percent_of_their_mean_size": 12.4}, "CCSD(T) against ωB97M-V": {"on_each_member's_sign": {"agree": 3, "disagree": 0}, "on_each_pair's_order": {"agree": 3, "disagree": 0}, "mean_difference": 0.0267, "mean_absolute_difference_as_percent_of_the_mean_size": 2.4, "mean_absolute_difference_in_changes_between_members_as_percent_of_their_mean_size": 16.6}}}]}